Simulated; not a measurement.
{"formula": "Pb2BiAuTe2S3", "space_group": "Pmmn", "property": "lattice thermal conductivity", "of": {"temperature_K": 600}, "method": {"name": "the phonons' Boltzmann equation with three-phonon, four-phonon and isotope scattering but none by electrons, and wave-like tunnelling between branches, on forces from r²SCAN+rVV10", "program": "The DFT code, phono3py 4.13 and FourPhonon 1.3, with our own scripts for the force constants", "known_error": "In our tests near 300 K, some in PBEsol, crystals that were too anharmonic for this method or had imaginary modes came out at 0.3 to 4 times the measured value."}, "notes": ["The supercells' electrons are smeared by 0.2 eV, which weakens any anomaly that comes from the Fermi surface.", "Wavevectors q are in the reciprocal axes of the conventional cell.", "The vibrations are calculated without spin–orbit coupling, which can shift them with such heavy atoms."], "caution": "Some of these results are doubtful; see the notes after them.", "values": {"conductivity_W_per_m_K": null}, "structure": {"origin_choice": 2, "cell": {"a": 4.087, "b": 12.363, "c": 9.434}, "sites": [["Pb", "4e", 0.25, 0.5783, 0.1841], ["Bi", "2a", 0.25, 0.25, 0.1401], ["Au", "2b", 0.25, 0.75, 0.5062], ["Te", "4e", 0.25, 0.1093, 0.4888], ["S", "2a", 0.25, 0.25, 0.8635], ["S", "4e", 0.25, 0.5919, 0.8871]], "relaxed_in": "r²SCAN+rVV10", "starting_structure": "a measured one from the Crystallography Open Database"}, "ground_state": {"method": "r²SCAN+rVV10", "program": "dft", "energy_above_hull_meV_per_atom": 0, "magnetic_order": "none"}, "notes_on_the_results": {"notes": ["The conductivity isn't settled, since in displacements as large as thermal motion's at 600 K the cubic forces are 30.2% of the harmonic ones, and we trust force constants of the lattice at rest only up to 30%. The fitted force constants give no imaginary phonon.", "Its phonons' widths are on average 14.5% of their frequencies, where we trust this perturbation theory only up to 8%. Without four-phonon scattering, whose calculated rates are unsure once they are so high, the mean width would be 9.2%. Much of the heat would pass by tunnelling between modes, which this method overestimates in a crystal of weakly bound layers, chains or molecules. The solution itself came to 0.60 W/(m K), as a mean over directions. That and the figures below may be far off, and count as no values. In our tests, crystals that were too anharmonic mostly came out at 0.4 to 0.9 times their measured conductivities, but CuI at 4 times. The force constants were fitted to the forces in 78 randomly displaced supercells, without the long-range forces of Born charges, which need a gap.", "By direction, the solution came to 0.96 W/(m K) along a, 0.64 along b and 0.21 along c. The lowest isn't settled, since much of it is tunnelling between modes, which this method overestimates across weakly bound layers or chains.", "In r²SCAN+rVV10 the crystal has no gap, or one of under 0.1 eV. Heat that electrons carry, which is most of a good metal's, is left out, and so is their scattering of phonons. In our test, InAs, InSb and black phosphorus, whose calculated gaps are under 0.1 eV, came within 13% of their measured conductivities. Cu, TiC and θ-TaN came within 15% of the lattice's part in published calculations that have that scattering, but W was 4 times as high. Al was about 2 to 3.5 times as high as published even without it. TiN, HfN, TaC and NbC, which were checked for their high values, were 4 to 9 times as high as published lattice parts.", "The heat capacity is 1.55 MJ/(m³ K). In displacements as large as classical thermal motion's, the cubic forces are 30% of the harmonic ones. The strongest bonds set that figure, which says little of a loosely held atom. Over all the modes, most of which carry little heat, the phonons' widths are on average 14.5% of their frequencies, and would be 9.2% without four-phonon scattering. Four-phonon collisions make 36% of the scattering of those that carry the heat.", "Half of the heat is carried by phonons below 45 cm⁻¹, and nine tenths below 150, in a spectrum that reaches 276 and whose widest gap runs from 241 to 266. Half is carried by free paths of over 2.1 nm, in modes that hold 4.7% of the heat capacity. Half is carried by phonons that are faster than 1.5 km/s, and half by those that live longer than 1.7 ps. These medians follow whichever modes still carry the heat, so more scattering can raise them.", "By frequency, in steps of 20 cm⁻¹ from zero, the shares of the heat are 19, 28, 15, 10, 5, 6, 4, 4, 4 and 3%, with 2% above 200. By branch, counted from the lowest at each wavevector, the first 6 carry 14, 10, 7, 4, 2 and 3%, and the other 48 together 60%.", "These are the 8 modes with the largest shares of the heat on this mesh of 455 wavevectors, each with its number of equivalent wavevectors, its frequency, speed and lifetime, and their joint share: branch 1 at q = (1/13, 1/5, 1/7), ×8, 15 cm⁻¹, 1.6 km/s, 11 ps, 1.6%; branch 2 at q = (1/13, 1/5, 1/7), ×8, 15 cm⁻¹, 2.0 km/s, 6.3 ps, 1.5%; branch 3 at q = (0, 1/5, 0), ×2, 17 cm⁻¹, 3.0 km/s, 8.1 ps, 1.4%; branch 4 at q = (1/13, 0, 0), ×2, 22 cm⁻¹, 3.1 km/s, 5.7 ps, 1.3%; branch 2 at q = (0, 1/5, 1/7), ×4, 13 cm⁻¹, 1.8 km/s, 11 ps, 1.2%; branch 1 at q = (1/13, 0, 1/7), ×4, 14 cm⁻¹, 2.0 km/s, 8.4 ps, 1.2%; branch 3 at q = (0, 1/5, 1/7), ×4, 19 cm⁻¹, 2.6 km/s, 4.7 ps, 1.0%; branch 1 at q = (1/13, 0, 0), ×2, 7 cm⁻¹, 1.2 km/s, 28 ps, 0.9%. The modes nearest Γ also stand for the longer waves that the mesh misses, so their shares, and those of the lowest frequencies, depend on the mesh. The four-phonon rates are sampled at random, so the lifetime and share of a mode that is scattered mostly that way can be far off.", "It would be 47% higher without four-phonon scattering, the same with one isotope of each element, and 1% lower by relaxation times, which treat every collision as resisting the flow. Tunnelling between modes gives 39% of it, or 0.23 W/(m K), which is left out of the shares of the heat above. Our own correction for the longest sound waves, which phono3py's mesh samples poorly, gives 4% of the conductivity. In grains of 100 nm, whose walls scatter every phonon, it is 0.58 W/(m K), or 97% as much. That includes 0.23 W/(m K) of tunnelling, which was calculated again with the walls' scattering added to the modes' widths. Of the heat in those grains, tunnelling aside, half is carried below 49 cm⁻¹ and nine tenths below 153, and the lowest three branches carry 29%. Tunnelling isn't calculated again for the mean values without four-phonon scattering and with one isotope of each element, but is held at 0.23 W/(m K).", "By the fitted force constants, the lowest optical mode at Γ is 15 cm⁻¹, with 40% of its kinetic energy on Te, 25% on Pb, 20% on Au and 12% on Bi; and the lowest mode of the waves that double the cell, at q = (0, 0, 1/2), is 11 cm⁻¹, moving the atoms mostly along a, with 63% of its kinetic energy on Pb and 32% on Bi. Under 40 cm⁻¹ the fit can be off by tens of cm⁻¹, and can hide a weak instability. A mode can be low because its atoms are heavy, so these shares needn't show which atom is held most loosely.", "At 600 K its phonons are strongly damped. Heat then also shifts their frequencies, which is left out, and can change the value by a third or more.", "A separate calculation of its harmonic spectrum, by frozen waves, found no imaginary mode at its own wavevectors.", "The remaining notes are on the crystal's structure and ground state.", "Learned potentials relaxed some other structures of this formula and put them higher, and DFT didn't calculate them, so one may still be lower."]}, "run_times": {"this_property": ["Drawing of randomly displaced supercells: 1 s on 4 vCPUs (Intel Xeon).", "r²SCAN+rVV10 single point, 82 runs: from 19 s (54 atoms, 12 k-points) to 3.2 min (90 atoms, 24 k-points) on 16 vCPUs, summing to 1.7 h.", "phono3py and FourPhonon, phonon Boltzmann transport with three-phonon scattering and randomly sampled four-phonon processes, after a fit of force constants to given forces (18 atoms, 455 three-phonon q-points): 3.5 min on 16 vCPUs (AMD EPYC).", "Together these used 28 vCPU-hours."]}}